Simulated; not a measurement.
{"material": "PtSeTe on Mo₀.₅W₀.₅S₂", "family": "stacked monolayers of transition-metal dichalcogenides", "design": {"first": "Mo0.5W0.5S2", "second": "PtSeTe"}, "what": "The band offsets of one monolayer on another. The barrier for an electron is the second sheet's conduction edge less the first's, and for a hole the first's valence edge less the second's. Where a sheet's two faces are of different elements, the one named last faces the other sheet. A polar sheet's free structure may be given either way up. No sheet's stability was tested. Structures are Cartesian, in Å.", "method": "Each free sheet is relaxed in r²SCAN+rVV10 within its structure type, after a rough relaxation in PBEsol. Its band edges against the vacuum are HSE06's, with r²SCAN's shift by spin–orbit coupling. A slightly strained common cell, relaxed in r²SCAN+rVV10, adds the dipole that joining makes. It stands for a twisted or incommensurate stack, on which the spacing and binding depend. The sheets' mixing of states and screening of each other are left out, as are excitons, and an alloy is one ordered cell. All is in VASP, without spin polarisation.", "check_against_measurements": {"summary": "Five measured barriers for electrons, all between dichalcogenides of Mo, W or Pt, were missed by 0.07 eV on average, and the difference between two that share a sheet by 0.13 eV, against 0.29 for predicting no change. Three are differences of excitons' energies that neglect their binding, so are probably too small (Baranowski 2017, Catanzaro 2023, Zhao 2024), one is converted from a valence offset (Li 2021, with Goryca 2019's gaps), and the only one from tunnelling spectra was missed by 0.26 eV (Zhang 2025). No polar sheet, no sheet of Zr, Hf or Pd, and no gap or binding energy was checked.", "properties": {"barrier for electrons": {"bar": "missed, with only five measured junctions and four independent changes, where it asks for six of each (their error in a change was 0.13 eV, against 0.29 for predicting none)", "least_change_taken_as_resolved": "0.3 eV"}}, "failed": {"barrier for holes": "an error in a change of 1.12 eV, against a bar of 0.35 and 1.07 for predicting no change, mostly through three doubtful measurements among nine"}}, "caution": "Some of these results are doubtful; see the notes after them.", "first": {"name": "Mo0.5W0.5S2", "formula": "MoWS4", "structure_type": "trigonal prisms, with the metals ordered in a 2×2 cell", "edges_against_the_facing_vacuum_eV": {"r2SCAN": {"valence": -6.015, "conduction": -4.175}, "HSE06": {"valence": -6.237, "conduction": -4.026}, "HSE06_with_spin_orbit_shift": {"valence": -6.098, "conduction": -4.047}}, "edges_in_this_cell's_zone": ["K", "K"], "gap_eV": 2.051, "least_direct_gap_eV": 2.051, "vacuum_rise_from_far_to_facing_side_eV": 0.0, "before_relaxing": {"symbols": ["S", "Mo", "S", "S", "Mo", "S", "S", "W", "S", "S", "W", "S"], "cell": [[6.3142, 0.0, 0.0], [-3.1571, 5.468258, 0.0], [0.0, 0.0, 17.153204]], "positions": [[-0.0, 1.822753, 7.0], [0.0, 0.0, 8.576602], [-0.0, 1.822753, 10.153204], [-1.57855, 4.556881, 7.0], [-1.57855, 2.734129, 8.576602], [-1.57855, 4.556881, 10.153204], [3.1571, 1.822753, 7.0], [3.1571, 0.0, 8.576602], [3.1571, 1.822753, 10.153204], [1.57855, 4.556881, 7.0], [1.57855, 2.734129, 8.576602], [1.57855, 4.556881, 10.153204]]}, "relaxed": {"symbols": ["S", "Mo", "S", "S", "Mo", "S", "S", "W", "S", "S", "W", "S"], "cell": [[6.349885, 0.000298, 0.0], [-3.174685, 5.498715, 0.0], [0.0, 0.0, 17.119215]], "positions": [[0.002468, 1.83433, 7.0], [0.004849, 0.0028, 8.559608], [0.002468, 1.83433, 10.119215], [-1.584874, 4.583688, 7.0], [-1.582493, 2.752157, 8.559608], [-1.584874, 4.583688, 10.119215], [3.172849, 1.831845, 7.001734], [-0.004997, 5.49583, 8.559608], [3.172849, 1.831845, 10.117481], [1.585507, 4.581203, 7.001734], [1.582345, 2.746472, 8.559608], [1.585507, 4.581203, 10.117481]]}}, "second": {"name": "PtSeTe", "formula": "PtTeSe", "structure_type": "octahedra, like CdI₂", "edges_against_the_facing_vacuum_eV": {"r2SCAN": {"valence": -4.976, "conduction": -3.849}, "HSE06": {"valence": -5.115, "conduction": -3.682}, "HSE06_with_spin_orbit_shift": {"valence": -4.844, "conduction": -3.713}}, "edges_in_this_cell's_zone": ["Γ", "0.82 Å⁻¹ from Γ"], "gap_eV": 1.131, "least_direct_gap_eV": 1.656, "vacuum_rise_from_far_to_facing_side_eV": -0.883, "before_relaxing": {"symbols": ["Se", "Pt", "Te"], "cell": [[3.6608, 0.0, 0.0], [-1.8304, 3.170346, 0.0], [0.0, 0.0, 17.188142]], "positions": [[-0.0, 2.113564, 7.0], [0.0, 0.0, 8.444454], [1.8304, 1.056782, 10.188142]]}, "relaxed": {"symbols": ["Se", "Pt", "Te"], "cell": [[3.832608, 0.0, 0.0], [-1.916304, 3.319136, 0.0], [0.0, 0.0, 16.727501]], "positions": [[-0.0, 2.212757, 7.0], [-0.0, 0.0, 8.309944], [1.916304, 1.106379, 9.727501]]}}, "alignment": "type II, with electrons in Mo₀.₅W₀.₅S₂ and holes in PtSeTe, 0.90 eV apart", "barriers_from_first_into_second_eV": {"electron": 0.23, "hole": -1.149}, "stack": {"principal_strains": [[-0.0028, -0.0028], [0.0028, 0.0028]], "spacing_A": 3.617, "rigid_binding_meV_per_A2": 15.97, "rise_of_second_sheet_by_the_dipole_eV": -0.105, "before_relaxing": {"symbols": ["S", "Mo", "S", "S", "Mo", "S", "S", "W", "S", "S", "W", "S", "S", "Mo", "S", "S", "Mo", "S", "S", "W", "S", "S", "W", "S", "S", "Mo", "S", "S", "Mo", "S", "S", "W", "S", "S", "W", "S", "S", "Mo", "S", "S", "Mo", "S", "S", "W", "S", "S", "W", "S", "S", "Mo", "S", "S", "Mo", "S", "S", "W", "S", "S", "W", "S", "S", "Mo", "S", "S", "Mo", "S", "S", "W", "S", "S", "W", "S", "S", "Mo", "S", "S", "Mo", "S", "S", "W", "S", "S", "W", "S", "Se", "Pt", "Te", "Se", "Pt", "Te", "Se", "Pt", "Te", "Se", "Pt", "Te", "Se", "Pt", "Te", "Se", "Pt", "Te", "Se", "Pt", "Te", "Se", "Pt", "Te", "Se", "Pt", "Te", "Se", "Pt", "Te", "Se", "Pt", "Te", "Se", "Pt", "Te", "Se", "Pt", "Te", "Se", "Pt", "Te", "Se", "Pt", "Te", "Se", "Pt", "Te", "Se", "Pt", "Te", "Se", "Pt", "Te", "Se", "Pt", "Te"], "cell": [[16.752564, 0.0, 0.0], [-8.375793, 14.508766, 0.0], [0.0, 0.0, 23.338716]], "positions": [[-1.197137, 11.051706, 7.0], [-2.394632, 12.430809, 8.559608], [-1.197137, 11.051706, 10.119215], [1.794357, 10.015365, 7.0], [0.596862, 11.394469, 8.559608], [1.794357, 10.015365, 10.119215], [-3.588711, 8.983989, 7.001734], [1.198871, 8.296441, 8.559608], [-3.588711, 8.983989, 10.117481], [-0.597217, 7.947648, 7.001734], [-1.792623, 9.332782, 8.559608], [-0.597217, 7.947648, 10.117481], [4.785852, 8.979026, 7.0], [3.588357, 10.358129, 8.559608], [4.785852, 8.979026, 10.119215], [7.777346, 7.942684, 7.0], [6.579851, 9.321788, 8.559608], [7.777346, 7.942684, 10.119215], [2.394277, 6.911308, 7.001734], [7.18186, 6.22376, 8.559608], [2.394277, 6.911308, 10.117481], [5.385772, 5.874967, 7.001734], [4.190366, 7.260101, 8.559608], [5.385772, 5.874967, 10.117481], [10.76884, 6.906345, 7.0], [9.571346, 8.285448, 8.559608], [10.76884, 6.906345, 10.119215], [-2.992229, 5.870003, 7.0], [12.562839, 7.249107, 8.559608], [-2.992229, 5.870003, 10.119215], [8.377266, 4.838627, 7.001734], [13.164849, 4.151079, 8.559608], [8.377266, 4.838627, 10.117481], [11.36876, 3.802286, 7.001734], [10.173354, 5.18742, 8.559608], [11.36876, 3.802286, 10.117481], [-0.000735, 4.833664, 7.0], [-1.19823, 6.212767, 8.559608], [-0.000735, 4.833664, 10.119215], [2.990759, 3.797323, 7.0], [1.793264, 5.176426, 8.559608], [2.990759, 3.797323, 10.119215], [14.360255, 2.765946, 7.001734], [2.395274, 2.078398, 8.559608], [14.360255, 2.765946, 10.117481], [0.599185, 1.729605, 7.001734], [-0.596221, 3.114739, 8.559608], [0.599185, 1.729605, 10.117481], [5.982254, 2.760983, 7.0], [4.784759, 4.140086, 8.559608], [5.982254, 2.760983, 10.119215], [8.973748, 1.724642, 7.0], [7.776253, 3.103745, 8.559608], [8.973748, 1.724642, 10.119215], [3.59068, 0.693265, 7.001734], [8.378262, 0.005717, 8.559608], [3.59068, 0.693265, 10.117481], [-1.793619, 14.16569, 7.001734], [5.386768, 1.042058, 8.559608], [-1.793619, 14.16569, 10.117481], [11.965242, 0.688302, 7.0], [10.767748, 2.067405, 8.559608], [11.965242, 0.688302, 10.119215], [6.580944, 14.160727, 7.0], [13.759241, 1.031064, 8.559608], [6.580944, 14.160727, 10.119215], [1.197875, 13.129351, 7.001734], [5.985458, 12.441803, 8.559608], [1.197875, 13.129351, 10.117481], [4.189369, 12.093009, 7.001734], [2.993964, 13.478144, 8.559608], [4.189369, 12.093009, 10.117481], [-7.180126, 13.124387, 7.0], [8.374943, 14.50349, 8.559608], [-7.180126, 13.124387, 10.119215], [-4.188632, 12.088046, 7.0], [-5.386127, 13.46715, 8.559608], [-4.188632, 12.088046, 10.119215], [7.180864, 11.05667, 7.001734], [-4.784117, 10.369122, 8.559608], [7.180864, 11.05667, 10.117481], [10.172358, 10.020329, 7.001734], [8.976952, 11.405463, 8.559608], [10.172358, 10.020329, 10.117481], [12.654012, 0.67908, 16.338716], [13.976642, 2.460858, 15.028772], [11.772366, 2.715397, 13.611215], [10.009076, 6.788034, 16.338716], [11.331707, 8.569812, 15.028772], [9.12743, 8.824352, 13.611215], [9.56809, 2.969938, 16.338716], [10.890721, 4.751716, 15.028772], [8.686445, 5.006255, 13.611215], [0.751312, 13.660608, 16.338716], [10.449735, 0.933619, 15.028772], [8.245459, 1.188159, 13.611215], [6.923155, 9.078892, 16.338716], [8.245785, 10.86067, 15.028772], [6.041509, 11.11521, 13.611215], [6.482169, 5.260796, 16.338716], [7.8048, 7.042574, 15.028772], [5.600523, 7.297113, 13.611215], [6.041183, 1.442699, 16.338716], [7.363814, 3.224477, 15.028772], [5.159538, 3.479017, 13.611215], [3.837233, 11.36975, 16.338716], [5.159864, 13.151528, 15.028772], [2.955587, 13.406067, 13.611215], [3.396248, 7.551653, 16.338716], [4.718878, 9.333431, 15.028772], [2.514602, 9.587971, 13.611215], [2.955262, 3.733557, 16.338716], [4.277893, 5.515335, 15.028772], [2.073616, 5.769875, 13.611215], [-5.861517, 14.424227, 16.338716], [3.836907, 1.697239, 15.028772], [1.632631, 1.951778, 13.611215], [0.310326, 9.842511, 16.338716], [1.632957, 11.624289, 15.028772], [-0.57132, 11.878829, 13.611215], [-0.130659, 6.024415, 16.338716], [1.191971, 7.806193, 15.028772], [-1.012305, 8.060732, 13.611215], [-0.571645, 2.206318, 16.338716], [0.750986, 3.988096, 15.028772], [-1.453291, 4.242636, 13.611215], [7.36414, 12.896988, 16.338716], [0.31, 0.17, 15.028772], [14.858288, 0.424539, 13.611215], [-2.775595, 12.133369, 16.338716], [-1.452965, 13.915147, 15.028772], [-3.657241, 14.169687, 13.611215], [-3.216581, 8.315273, 16.338716], [-1.89395, 10.097051, 15.028772], [-4.098227, 10.35159, 13.611215], [13.094997, 4.497176, 16.338716], [-2.334936, 6.278954, 15.028772], [12.213352, 6.533494, 13.611215], [10.450062, 10.606131, 16.338716], [-4.979872, 12.387909, 15.028772], [9.568416, 12.642448, 13.611215]]}, "relaxed": {"symbols": ["S", "Mo", "S", "S", "Mo", "S", "S", "W", "S", "S", "W", "S", "S", "Mo", "S", "S", "Mo", "S", "S", "W", "S", "S", "W", "S", "S", "Mo", "S", "S", "Mo", "S", "S", "W", "S", "S", "W", "S", "S", "Mo", "S", "S", "Mo", "S", "S", "W", "S", "S", "W", "S", "S", "Mo", "S", "S", "Mo", "S", "S", "W", "S", "S", "W", "S", "S", "Mo", "S", "S", "Mo", "S", "S", "W", "S", "S", "W", "S", "S", "Mo", "S", "S", "Mo", "S", "S", "W", "S", "S", "W", "S", "Se", "Pt", "Te", "Se", "Pt", "Te", "Se", "Pt", "Te", "Se", "Pt", "Te", "Se", "Pt", "Te", "Se", "Pt", "Te", "Se", "Pt", "Te", "Se", "Pt", "Te", "Se", "Pt", "Te", "Se", "Pt", "Te", "Se", "Pt", "Te", "Se", "Pt", "Te", "Se", "Pt", "Te", "Se", "Pt", "Te", "Se", "Pt", "Te", "Se", "Pt", "Te", "Se", "Pt", "Te", "Se", "Pt", "Te", "Se", "Pt", "Te"], "cell": [[16.752564, 0.0, 0.0], [-8.375793, 14.508766, 0.0], [0.0, 0.0, 23.464916]], "positions": [[-1.197328, 11.050813, 7.001079], [-2.394673, 12.430371, 8.566017], [-1.199573, 11.047442, 10.126384], [1.793462, 10.016248, 7.000683], [0.595566, 11.395314, 8.564041], [1.789704, 10.018399, 10.124157], [-3.589773, 8.98276, 7.003546], [1.199926, 8.296966, 8.562169], [-3.588944, 8.979987, 10.128657], [-0.596252, 7.948127, 7.002114], [-1.793265, 9.331447, 8.563387], [-0.593728, 7.947136, 10.11808], [4.784917, 8.978464, 7.002634], [3.587568, 10.358339, 8.565741], [4.78454, 8.9795, 10.133308], [7.778321, 7.943768, 7.001678], [6.579808, 9.321353, 8.566218], [7.777131, 7.942545, 10.131589], [2.395377, 6.910939, 7.003414], [7.180934, 6.22404, 8.563964], [2.395942, 6.913978, 10.126174], [5.385497, 5.875879, 7.003534], [4.190691, 7.260382, 8.566157], [5.384752, 5.872314, 10.128379], [10.76981, 6.90618, 7.001646], [9.571252, 8.285837, 8.566053], [10.767034, 6.907153, 10.131005], [-2.992162, 5.871273, 7.00178], [12.562562, 7.2485, 8.566114], [-2.990928, 5.871373, 10.132225], [8.377052, 4.838227, 7.00192], [13.165086, 4.151876, 8.566381], [8.374926, 4.836543, 10.117182], [11.369024, 3.801114, 7.003243], [10.172864, 5.188105, 8.563148], [11.367554, 3.804498, 10.12588], [-0.000405, 4.834214, 7.001547], [-1.197495, 6.212551, 8.564279], [0.001846, 4.835166, 10.129943], [2.99081, 3.796449, 7.002065], [1.794311, 5.176442, 8.565708], [2.99102, 3.796227, 10.133712], [14.35899, 2.766217, 7.003634], [2.394275, 2.078614, 8.565738], [14.358165, 2.764271, 10.130513], [0.597879, 1.728682, 7.002818], [-0.597262, 3.114924, 8.565809], [0.5945, 1.727446, 10.124595], [5.981395, 2.76139, 7.001109], [4.784549, 4.13931, 8.565593], [5.98418, 2.759205, 10.127136], [8.973035, 1.724071, 7.001185], [7.776157, 3.102883, 8.561822], [8.976923, 1.726845, 10.124985], [3.59151, 0.693994, 7.003827], [8.378586, 0.005907, 8.566066], [3.589118, 0.695709, 10.128749], [-1.792648, 14.164935, 7.004227], [5.387252, 1.041337, 8.565833], [-1.791474, 14.164867, 10.130877], [11.966605, 0.689363, 7.002014], [10.768643, 2.067737, 8.564496], [11.966581, 0.689046, 10.132556], [6.581862, 14.160284, 7.000569], [13.759289, 1.030359, 8.565477], [6.582614, 14.156374, 10.123649], [1.197512, 13.130429, 7.003894], [5.98583, 12.440137, 8.564159], [1.197058, 13.130367, 10.130173], [4.189201, 12.092492, 7.003842], [2.994057, 13.478533, 8.566431], [4.189067, 12.09182, 10.129053], [-7.17997, 13.125914, 7.0], [8.374265, 14.503515, 8.561578], [-7.180134, 13.129296, 10.120423], [-4.188334, 12.088679, 7.001691], [-5.385673, 13.468427, 8.564392], [-4.188991, 12.089111, 10.131024], [7.181227, 11.055134, 7.003203], [-4.783921, 10.369001, 8.566089], [7.185257, 11.055233, 10.125649], [10.171341, 10.020687, 7.003369], [8.97814, 11.406229, 8.563844], [10.173115, 10.022192, 10.129774], [12.653668, 0.679084, 16.464059], [13.976863, 2.461155, 15.158319], [11.773992, 2.713417, 13.744502], [10.009027, 6.788193, 16.463919], [11.331551, 8.569727, 15.156042], [9.127157, 8.823045, 13.743036], [9.568401, 2.970422, 16.463917], [10.890889, 4.751849, 15.157234], [8.688772, 5.008011, 13.750335], [0.751379, 13.659816, 16.463857], [10.449783, 0.933799, 15.15704], [8.241741, 1.184624, 13.745956], [6.923597, 9.078619, 16.464716], [8.245786, 10.860402, 15.157471], [6.038694, 11.114433, 13.744878], [6.481841, 5.26044, 16.464085], [7.804696, 7.043913, 15.157813], [5.600504, 7.299541, 13.742563], [6.041977, 1.442771, 16.464916], [7.363191, 3.224281, 15.156833], [5.156723, 3.481454, 13.744635], [3.8375, 11.370207, 16.463988], [5.159526, 13.151069, 15.156147], [2.955735, 13.406505, 13.742152], [3.395605, 7.552049, 16.464104], [4.719102, 9.333357, 15.158616], [2.51943, 9.585834, 13.746285], [2.955489, 3.7338, 16.463493], [4.277565, 5.515014, 15.157287], [2.072149, 5.766625, 13.74448], [-5.86148, 14.425089, 16.464241], [3.837056, 1.697823, 15.157178], [1.637058, 1.952536, 13.745091], [0.310004, 9.842655, 16.464278], [1.633261, 11.624677, 15.156674], [-0.569899, 11.88199, 13.745313], [-0.130319, 6.024535, 16.464184], [1.192106, 7.806158, 15.156704], [-1.015635, 8.061415, 13.749606], [-0.571782, 2.205424, 16.464222], [0.751031, 3.988428, 15.15688], [-1.454846, 4.242115, 13.742394], [7.364629, 12.896921, 16.463821], [0.310292, 0.170052, 15.15672], [14.856977, 0.429354, 13.747154], [-2.77622, 12.133347, 16.464556], [-1.453116, 13.915134, 15.158588], [-3.655911, 14.168804, 13.742746], [-3.216674, 8.315439, 16.463968], [-1.894356, 10.096714, 15.157161], [-4.099371, 10.353385, 13.743234], [13.095269, 4.497231, 16.464585], [-2.33596, 6.278455, 15.157651], [12.215133, 6.533309, 13.742874], [10.450281, 10.606137, 16.464091], [-4.978649, 12.387771, 15.1576], [-7.184039, 12.638598, 13.748854]]}}, "notes_on_the_results": {"warnings": ["One barrier is too near zero for this method to settle the type of alignment."]}, "run_times": ["r²SCAN+rVV10 relaxation of a free sheet in VASP, on 5×5 k-points (12 atoms): 887 s on 16 vCPUs (AMD EPYC).", "r²SCAN and HSE06 bands of a free sheet in VASP, on 6×6 k-points (12 atoms): 373 s on 60 vCPUs (Intel Xeon).", "r²SCAN bands of a free sheet with spin–orbit coupling in VASP, on 6×6 k-points (12 atoms): 262 s on 60 vCPUs (Intel Xeon).", "r²SCAN+rVV10 relaxation of a free sheet in VASP, on 8×8 k-points (3 atoms): 278 s on 16 vCPUs (AMD EPYC).", "r²SCAN and HSE06 bands of a free sheet in VASP, on 12×12 k-points (3 atoms): 87 s on 16 vCPUs (Intel Xeon).", "r²SCAN bands of a free sheet with spin–orbit coupling in VASP, on 24×24 k-points (3 atoms): 518 s on 16 vCPUs (AMD EPYC).", "r²SCAN+rVV10 search for the stack's spacing in VASP, on 2×2 k-points (141 atoms): 6,257 s on 60 vCPUs (Intel Xeon).", "r²SCAN+rVV10 relaxation of the stack in VASP, on 2×2 k-points (141 atoms): 4,093 s on 60 vCPUs (Intel Xeon).", "r²SCAN+rVV10 energy and dipole of the stack in VASP, on 2×2 k-points (141 atoms): 2,351 s on 60 vCPUs (Intel Xeon).", "r²SCAN+rVV10 energy and dipole of the stack's lower sheet in VASP, on 2×2 k-points (84 atoms): 1,586 s on 60 vCPUs (Intel Xeon).", "r²SCAN+rVV10 energy and dipole of the stack's upper sheet in VASP, on 2×2 k-points (57 atoms): 6,021 s on 60 vCPUs (AMD EPYC)."]}